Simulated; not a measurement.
{"formula": "Nd5As2O10Cl", "space_group": "C2/m", "property": "band gap under pressure", "method": {"name": "r²SCAN, from cells of slightly less and more volume with the shape and atoms relaxed, at 0 K", "program": "our DFT code", "known_error": "In our tests of r²SCAN on nine mostly stiff crystals without moments, the gap's dE/d ln V was on average 1.0 eV from the measured one and its dE/dP 7 meV per GPa, though a soft crystal's error per GPa can be many times that; none of those tests used our PAW files with 4f in the core."}, "notes": ["With 4f held in the core, the band edges are those of the other electrons, and the real crystal may have a 4f level between them.", "The remaining notes are on the crystal's structure and ground state.", "Nd is calculated as trivalent, with its 4f electrons held in the core, so their moment and levels are left out. Its PAW file is pslibrary's, regenerated with an added f projector that was set by agreement with VASP.", "The gap in r²SCAN is usually too narrow, but the 4f levels that are left out, above all Pr's and Tb's, can really lie inside a wide gap, and make the real one narrower still."], "structure": {"cell": {"a": 12.483, "b": 5.695, "c": 9.069, "beta": 116.65}, "sites": [["Nd", "2a", 0, 0, 0], ["Nd", "4i", 0.2525, 0, 0.8703], ["Nd", "4i", 0.5015, 0, 0.2936], ["As", "4i", 0.2159, 0, 0.3911], ["O", "4i", 0.3587, 0, 0.3962], ["O", "8j", 0.1199, 0.2536, 0.9153], ["O", "8j", 0.1424, 0.2333, 0.2474], ["Cl", "2c", 0, 0, 0.5]], "relaxed_in": "r²SCAN", "starting_structure": "a calculated one from the Materials Project"}, "values": {"gap_slope_with_pressure_meV_per_GPa": 10.7, "gap_slope_with_log_volume_eV": -1.01, "least_direct_gap_slope_with_log_volume_eV": -2.58, "hydrostatic_bulk_modulus_GPa": 94.8}, "ground_state": {"method": "r²SCAN", "program": "our DFT code", "energy_above_hull_meV_per_atom": 0, "band_gap_eV": 3.62, "magnetic_order_without_4f_moments": "none"}, "notes_on_the_results": {"notes": ["With 2% less and more volume (steps of 0.02 in ln V), and the shape and atoms relaxed, the pressure changes by +1.97 and −1.82 GPa, which is a bulk modulus of 94.8 GPa. Each 1% of volume changes a by 0.14%, b by 0.32% and c by 0.54%, and the angles too.", "The r²SCAN gap changes by +18 meV when squeezed and by −22 meV when stretched, so dE/d ln V is −1.01 eV and dE/dP is 10.7 meV per GPa.", "The least direct gap changes by +52 meV when squeezed and by −52 meV when stretched, so its dE/d ln V is −2.58 eV and its dE/dP is 27.2 meV per GPa."]}, "run_times": {"this_property": ["Our DFT code, r²SCAN relaxation in a fixed cell, 7 runs (18 atoms, 160 k-points): from 16 s (1 step) to 36 s (6 steps) on 16 vCPUs (AMD EPYC), summing to 3.4 min.", "Our DFT code, r²SCAN single point with band energies, 3 runs (18 atoms, 36 k-points, bands at 48 k-points): 8 to 12 s each on 16 vCPUs (AMD EPYC), summing to 29 s.", "Together these used 62 vCPU-minutes."]}}